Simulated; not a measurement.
{"formula": "ScAsO4", "space_group": "I4_1/amd", "property": "infrared spectrum", "method": {"name": "r²SCAN, from the harmonic vibrations at Γ and the Born charges", "program": "dft", "known_error": "In our tests of r²SCAN on 200 measured infrared and Raman lines of 41 crystals, half of the frequencies were within 1.6% and nine in ten within 7%, soft ones worst, but no intensity was compared with a measurement."}, "notes": ["By symmetry, the optical modes are 2A1g + 4B1g + B2g + 5Eg, seen in Raman spectra alone; 3A2u + 4Eu, seen in infrared spectra alone; and A1u + A2g + B1u + 2B2u, seen in neither.", "The lines are at their harmonic, transverse frequencies. Stability away from Γ wasn't calculated. Only some are described one by one, mostly the strongest. Intensities are areas, averaged over directions and for a mole of the formula as it's written. A relative one has the largest as 100, and is null where symmetry forbids the line. Brackets give the direction of the field that is absorbed. Only the main shares of the kinetic energy are given.", "The remaining notes are on the crystal's structure and ground state.", "The gap in r²SCAN is typically 20 to 30% too narrow, by our tests."], "structure": {"origin_choice": 2, "cell": {"a": 6.726, "c": 6.119}, "sites": [["Sc", "4a", 0, 0.75, 0.125], ["As", "4b", 0, 0.25, 0.375], ["O", "16h", 0, 0.0632, 0.1917]], "relaxed_in": "r²SCAN", "starting_structure": "a calculated one from the Materials Project"}, "values": {"infrared_active_lines": 7, "strongest_line_cm-1": 787, "its_intensity_km_per_mol": 1840, "total_intensity_km_per_mol": 5032, "highest_polar_longitudinal_frequency_cm-1": 951, "lines": [{"frequency_cm-1": 96, "symmetry": "B1u", "relative_intensity": null, "raman_active": false, "kinetic_energy": "O 100%", "motion": "turns AsO₄ groups"}, {"frequency_cm-1": 258, "symmetry": "Eu (⊥ c)", "relative_intensity": 59, "raman_active": false, "kinetic_energy": "Sc 71%, O 23%", "motion": "stretches Sc–O"}, {"frequency_cm-1": 279, "symmetry": "A2u (∥ c)", "relative_intensity": 53, "raman_active": false, "kinetic_energy": "Sc 60%, O 40%", "motion": "stretches Sc–O"}, {"frequency_cm-1": 307, "symmetry": "Eu (⊥ c)", "relative_intensity": 13, "raman_active": false, "kinetic_energy": "O 63%, As 34%", "motion": "bends AsO₄ groups"}, {"frequency_cm-1": 324, "symmetry": "Eu (⊥ c)", "relative_intensity": 5, "raman_active": false, "kinetic_energy": "O 97%", "motion": "turns AsO₄ groups"}, {"frequency_cm-1": 466, "symmetry": "A2u (∥ c)", "relative_intensity": 6, "raman_active": false, "kinetic_energy": "O 44%, As 40%, Sc 16%", "motion": "bends AsO₄ groups"}, {"frequency_cm-1": 787, "symmetry": "Eu (⊥ c)", "relative_intensity": 100, "raman_active": false, "kinetic_energy": "O 82%, As 18%", "motion": "stretches As–O antisymmetrically"}, {"frequency_cm-1": 864, "symmetry": "A2u (∥ c)", "relative_intensity": 38, "raman_active": false, "kinetic_energy": "O 81%, As 19%", "motion": "stretches As–O antisymmetrically"}, {"frequency_cm-1": 912, "symmetry": "A1g", "relative_intensity": null, "raman_active": true, "kinetic_energy": "O 100%", "motion": "stretches As–O symmetrically"}], "all_absorbing_lines_cm-1": [258, 279, 307, 324, 466, 787, 864], "their_relative_intensities": [59, 53, 13, 5, 6, 100, 38]}, "ground_state": {"method": "r²SCAN", "program": "dft", "energy_above_hull_meV_per_atom": 0, "magnetic_order": "none"}, "notes_on_the_results": {"notes": ["The Born charges, as means over directions and each element's atoms, are 4.15 for Sc, 3.80 for As and −1.99 for O."]}, "run_times": {"this_property": ["r²SCAN DFPT Γ-point phonons, permittivity and Born charges with their ground state (12 atoms, 4×4×4 k-mesh, 4×4×4 k-mesh for the field's response in a reduced basis): 1.8 min on 16 vCPUs (AMD EPYC)."]}}